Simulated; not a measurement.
{"formula": "NbAs", "space_group": "Cmcm", "property": "plasma frequency and Fermi velocity", "method": {"name": "r²SCAN", "program": "The DFT code and BoltzTraP2 26.3.1", "known_error": "In our tests on 28 metals, its plasma frequencies missed the measured ones by 13% in the median and were mostly too high, most of all in the magnets Fe and FeSn, at 1.7 and 2.6 times the measured."}, "notes": ["BoltzTraP2 interpolated the bands from 202 irreducible k-points. The sums over the Fermi surface are at 300 K, without spin–orbit coupling. The plasma frequency is Drude's, unscreened. All electrons are taken to have one mean free path λ, which isn't calculated. Correlations that make electrons heavier are left out."], "structure": {"cell": {"a": 3.491, "b": 9.335, "c": 12.671}, "sites": [["Nb", "4c", 0, 0.1223, 0.25], ["Nb", "8f", 0, 0.4273, 0.1101], ["As", "4c", 0, 0.8301, 0.25], ["As", "8f", 0, 0.1408, 0.0465]], "relaxed_in": "r²SCAN", "starting_structure": "a calculated one from the Alexandria database"}, "values": {"plasma_frequency_eV": 3.26, "rms_fermi_velocity_1e5_m_per_s": 4.13, "resistivity_times_mean_free_path_1e-16_ohm_m2": 20.4, "lowest_plasma_frequency_eV": 3.0, "highest_plasma_frequency_eV": 3.48, "resistivity_times_mean_free_path_along_best_axis_1e-16_ohm_m2": 20.0, "resistivity_times_mean_free_path_along_worst_axis_1e-16_ohm_m2": 21.3}, "ground_state": {"method": "r²SCAN", "program": "dft", "energy_above_hull_meV_per_atom": 86, "magnetic_order": "none"}, "notes_on_the_results": {"notes": ["The plasma frequency is 3.48 eV along c, 3.28 along b and 3.00 along a, with a root mean square of 3.26. On their own k-mesh, these sums have 0.41 states per eV and atom at the Fermi level.", "The resistivity times λ is 20.0 × 10⁻¹⁶ Ω m² along b, 20.0 along c and 21.3 along a, with a harmonic mean of 20.4.", "The remaining notes are on the crystal's structure and ground state.", "The crystal lies 86 meV per atom above another structure of this formula, a measured one (COD 1537320) in space group I4_1md."]}, "run_times": {"this_property": ["r²SCAN single point with band energies, 3 runs (12 atoms, 288 k-points): from 14 s (bands at 202 k-points) to 25 s (bands at 320 k-points) on 16 vCPUs (AMD EPYC), summing to 58 s.", "BoltzTraP2, band interpolation and Boltzmann transport, 2 runs (12 atoms, 8 bands): 4 s (96 irreducible k-points) and 5 s (202 irreducible k-points) on 4 vCPUs (AMD EPYC).", "Together these used 16 vCPU-minutes."]}}